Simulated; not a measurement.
{"formula": "Y3Co4Ge13", "space_group": "Pm-3n", "property": "phonon spectrum", "method": {"name": "harmonic phonons by finite displacements in r²SCAN", "program": "Our DFT code for the forces and phonopy 4.13 for the interpolation, with our own scripts for the force constants and sums", "known_error": "In our tests of r²SCAN, 11 of 136 crystals with a measured structure had an imaginary mode, and in 7 crystals whose lowest mode was at 20i to 73i cm⁻¹, VASP's lay within 9 cm⁻¹ of it."}, "notes": ["The force constants are from frozen waves at 4 distinct wavevectors, on a superlattice that is at least 17 Å across.", "The electrons are smeared by 0.15 eV, which weakens any anomaly that comes from the Fermi surface.", "The zone's boundary is listed only where a wave doubles the cell.", "In a metal an imaginary mode can depend on the functional: in our test on a compound without moments, one of about 70i cm⁻¹ in r²SCAN was a real 75 in PBEsol.", "The k-points can move a metal's low modes far: in our tests a denser mesh raised one by half in one metal, and made a large imaginary one real in another.", "The dispersion's lines are in the reciprocal axes of the conventional cell, and run from Γ up to the wave that doubles the primitive cell. A point with * is interpolated, which is least sure for the lowest branches, and can make a real mode imaginary. Only the lowest and the highest modes are listed, and … stands for the rest.", "A negative frequency is an imaginary one.", "The remaining notes are on the crystal's structure and ground state.", "r²SCAN puts the magnetic metals Cr, Fe and Co too low in energy beside many of their compounds, so one that has been made can seem unstable, most of all where that element is among its competing phases."], "caution": "Some of these results are doubtful; see the notes after them.", "structure": {"cell": {"a": 8.728}, "sites": [["Y", "6c", 0.25, 0, 0.5], ["Co", "8e", 0.25, 0.25, 0.25], ["Ge", "2a", 0, 0, 0], ["Ge", "24k", 0, 0.1532, 0.3025]], "relaxed_in": "r²SCAN", "starting_structure": "a calculated one from the Materials Project"}, "values": {"has_imaginary_modes": true, "most_imaginary_frequency_cm-1": -86, "most_imaginary_at": "X", "highest_frequency_cm-1": 283, "optical_frequencies_at_gamma_cm-1": [-69, -69, -69, -48, -48, -48, -42, -42, 44, 44, 44, 55, 55, 55, 60, 60, 71, 80, 80, 80, 84, 84, 84, 91, 91, 91, 98, 98, 98, 99, 100, 100, 100, 101, 101, 103, 103, 103, 107, 107, 107, 123, 123, 123, 133, 134, 134, 134, 134, 134, 134, 140, 144, 144, 146, 146, 146, 155, 155, 155, 165, 165, 165, 167, 167, 167, 173, 173, 173, 182, 182, 189, 189, 189, 189, 189, 192, 199, 199, 199, 200, 200, 200, 201, 203, 203, 203, 209, 209, 230, 232, 232, 232, 257, 257, 257, 257, 257, 257, 260, 260, 260, 261, 264, 264, 272, 272, 273, 273, 273, 274, 274, 274, 276, 276, 276, 277], "frequencies_at_zone_boundary_cm-1": {"X": [-86, -86, -63, -63, -23, -23, -15, -15, 12, 12, 34, 34, 46, 46, 48, 48, 54, 54, 60, 60, 61, 61, 79, 79, 84, 84, 84, 84, 90, 90, 92, 92, 93, 93, 96, 96, 107, 107, 114, 114, 120, 120, 122, 122, 125, 125, 130, 130, 133, 133, 137, 137, 138, 138, 139, 139, 141, 141, 145, 145, 152, 152, 156, 156, 160, 160, 161, 161, 166, 166, 170, 170, 173, 173, 184, 184, 184, 184, 192, 192, 195, 195, 200, 200, 202, 202, 204, 204, 210, 210, 219, 219, 220, 220, 232, 232, 254, 254, 255, 255, 257, 257, 261, 261, 263, 263, 269, 269, 271, 271, 274, 274, 274, 274, 276, 276, 277, 277, 278, 278], "M": [-85, -82, -82, -77, -44, -33, -33, -23, -23, 24, 34, 40, 46, 50, 50, 55, 57, 57, 57, 64, 67, 67, 71, 76, 80, 83, 84, 86, 87, 87, 89, 90, 93, 93, 106, 110, 110, 115, 115, 119, 120, 125, 125, 128, 128, 128, 132, 136, 136, 137, 138, 140, 141, 141, 143, 144, 144, 145, 145, 146, 149, 150, 151, 153, 157, 157, 158, 158, 158, 164, 164, 167, 168, 168, 177, 178, 178, 181, 186, 191, 191, 192, 193, 204, 204, 207, 209, 211, 213, 215, 215, 219, 219, 221, 230, 230, 246, 251, 253, 255, 255, 262, 262, 263, 264, 266, 271, 272, 272, 273, 273, 275, 276, 276, 276, 277, 277, 279, 281, 283], "R": [-73, -73, -73, -73, -73, -73, -23, -23, -23, -23, -23, -23, 53, 53, 53, 53, 68, 68, 68, 68, 68, 68, 78, 78, 78, 78, 78, 78, 88, 88, 88, 88, 88, 88, 112, 112, 122, 122, 122, 122, 122, 122, 122, 122, 122, 122, 139, 139, 139, 139, 139, 139, 148, 148, 148, 148, 148, 148, 150, 150, 152, 152, 152, 152, 152, 152, 161, 161, 166, 166, 166, 166, 172, 172, 172, 172, 172, 172, 180, 180, 180, 180, 180, 180, 215, 215, 216, 216, 216, 216, 222, 222, 222, 222, 222, 222, 251, 251, 251, 251, 251, 251, 267, 267, 267, 267, 272, 272, 272, 272, 272, 272, 280, 280, 280, 280, 280, 280, 283, 283]}, "dispersion_cm-1": {"(ζ, 0, 0)": {"ζ = 0": [-69, -69, -69, -48, -48, -48, -42, -42, 0, 0, 0, 44, 44, 44, 55, 55, 55, 60, 60, 71, 80, 80, 80, 84, 84, 84, 91, 91, 91, 98, 98, 98, 99, 100, 100, 100, 101, 101, "…", 271, 271, 273, 273, 273, 274, 274, 274, 276, 276, 276, 277], "ζ = 1/4*": [-78, -71, -66, -66, -43, -43, -32, -3, 28, 28, 38, 38, 44, 45, 46, 52, 52, 53, 54, 61, "…", 274, 274, 275, 276, 277, 278, 278], "ζ = 11/24*": [-86, -85, -63, -63, -27, -27, -7, -7, 10, 11, 32, 37, 46, 46, 47, 49, 52, 56, 58, 58, "…", 275, 276, 276, 277, 277, 278, 278], "ζ = 1/2": [-86, -86, -63, -63, -23, -23, -15, -15, 12, 12, 34, 34, 46, 46, 48, 48, 54, 54, 60, 60, 61, 61, 79, 79, 84, 84, 84, 84, 90, 90, "…", 271, 271, 274, 274, 274, 274, 276, 276, 277, 277, 278, 278]}, "(ζ, ζ, 0)": {"ζ = 0": [-69, -69, -69, -48, -48, -48, -42, -42, 0, 0, 0, 44, 44, 44, 55, 55, 55, 60, 60, 71, 80, 80, 80, 84, 84, 84, 91, 91, 91, 98, 98, 98, 99, 100, 100, 100, 101, 101, "…", 271, 271, 273, 273, 273, 274, 274, 274, 276, 276, 276, 277], "ζ = 1/4*": [-76, -75, -65, -64, -61, -39, -24, -19, 32, 32, 37, 40, 40, 43, 50, "…", 274, 275, 276, 278, 278, 278, 279], "ζ = 1/2": [-85, -82, -82, -77, -44, -33, -33, -23, -23, 24, 34, 40, 47, 50, 50, 55, 57, 57, 57, 64, "…", 276, 277, 277, 279, 281, 283]}, "(ζ, ζ, ζ)": {"ζ = 0": [-69, -69, -69, -48, -48, -48, -42, -42, 0, 0, 0, 44, 44, 44, 55, 55, 55, 60, 60, 71, 80, 80, 80, 84, 84, 84, 91, 91, 91, 98, 98, 98, 99, 100, 100, 100, 101, 101, "…", 271, 271, 273, 273, 273, 274, 274, 274, 276, 276, 276, 277], "ζ = 1/4*": [-73, -73, -69, -62, -62, -56, -27, -27, 29, 30, 33, 33, 41, 41, 50, 50, 56, 56, 58, 68, 73, 74, "…", 275, 276, 276, 277, 278, 279, 279, 279], "ζ = 7/24*": [-74, -74, -69, -65, -65, -59, -29, -29, 14, 24, 29, 29, 44, 44, 50, 50, 60, 60, 60, 66, 73, 75, 75, "…", 277, 277, 278, 279, 280, 280, 280], "ζ = 1/2": [-73, -73, -73, -73, -73, -73, -23, -23, -23, -23, -23, -23, 53, 53, 53, 53, 68, 68, 68, 68, 68, 68, 78, 78, 78, 78, 78, 78, 88, 88, 88, 88, 88, 88, 112, 112, 122, 122, 122, 122, 122, 122, 122, 122, 122, 122, 139, 139, 139, 139, 139, 139, 148, 148, 148, 148, 148, 148, 150, 150, 152, 152, 152, 152, 152, 152, 161, 161, 166, 166, 166, 166, "…", 251, 251, 251, 251, 251, 251, 267, 267, 267, 267, 272, 272, 272, 272, 272, 272, 280, 280, 280, 280, 280, 280, 283, 283]}}, "density_of_states": {"bin_width_cm-1": 20, "percent_of_modes": [1, 2, 6, 5, 9, 6, 9, 11, 8, 6, 8, 3, 5, 15, 1], "percent_imaginary": 7.0}, "mean_frequency_cm-1": null, "zero_point_energy_meV_per_atom": null, "vibrational_entropy_J_per_K_mol_atoms": null, "isochoric_heat_capacity_J_per_K_mol_atoms": null}, "ground_state": {"method": "r²SCAN", "program": "our DFT code", "energy_above_hull_meV_per_atom": 74, "magnetic_order": "none"}, "notes_on_the_results": {"notes": ["The imaginary modes weren't calculated again with more k-points, although too few can make one where the bands are steep.", "There are imaginary modes at 4 of the 4 wavevectors that were calculated. The lowest calculated mode is 86i cm⁻¹ at X. It has 97% of its kinetic energy on Ge. Ge moves furthest. So the crystal, as calculated, would distort at 0 K, unless zero-point motion prevents it. Heat can make such a structure stable, which harmonic phonons can't show.", "The sums over the modes don't count as values, since they need every mode to be real. With every imaginary mode, which is 7.0% of all, taken as a real one of the same size, the sums over the zone give a mean frequency of 155 cm⁻¹, a zero-point energy of 28.9 meV per atom, and at 298 K an entropy of 36.9 and a heat capacity of 23.6 J/(K·mol of atoms). The lowest gap in the spectrum runs from 232 to 246 cm⁻¹."]}, "run_times": {"this_property": ["Our DFT code, r²SCAN single point, 31 runs: from 35 s (40 atoms, 128 k-points) to 18 min (80 atoms, 64 k-points) on 16 vCPUs (Intel Xeon), summing to 4.9 h.", "phonopy, phonon spectrum and thermal properties from given force constants (40 atoms): 2 s on 4 vCPUs (AMD EPYC).", "phonopy, phonon density of states from given force constants (40 atoms): 2 s on 4 vCPUs (AMD EPYC).", "phonopy, phonon dispersion from given force constants (40 atoms): 2 s on 4 vCPUs (AMD EPYC).", "Together these used 78 vCPU-hours."]}}